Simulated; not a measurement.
{"property": "core-level binding energies and their shifts (XPS)", "surface": "hydroxylated wurtzite ZnO(0001), with 5.6 bridging OH per nm²", "species": "What this step leaves on the surface.", "step": "First ligand exchange, on hydroxylated wurtzite ZnO(0001), with 5.6 bridging OH per nm²: Sn(tBu)(NMe₂)₃ binds at O–H and loses NMe₂ as HNMe₂", "equation": "O–H* + Sn(tBu)(NMe₂)₃ → O–Sn(tBu)(NMe₂)₂* + HNMe₂", "notation": "A star marks what is bound to the surface. tBu is tert-butyl and NMe₂ is dimethylamido.", "molecules": ["Sn(tBu)(NMe₂)₃, (tert-butyl)tris(dimethylamido)tin", "HNMe₂, dimethylamine"], "structure_from": "r²SCAN+rVV10 in our DFT code relaxed it, after a search with a learned potential. In that functional the step's energy is -2.40 eV, where a negative one is downhill. That doesn't show that the step occurs, and the product may have lower forms.", "series": ["Core levels after a step on several surfaces: Sn(tBu)(NMe₂)₃ binds at X–H and loses NMe₂ as HNMe₂, changing the surface", "Core levels after a step on hydroxylated wurtzite ZnO(0001), with 5.6 bridging OH per nm²: a precursor of Sn binds at O–H and loses NMe₂ as HNMe₂, changing the rest of the precursor"], "slab": "The slab was cut from the bulk crystal, with 4 bilayers, of which the lowest 2 are held. It has one OH for every two top Zn, at places that were sought with the learned potential PET-MAD and ranked in r²SCAN+rVV10. Its back has H on half of the O, which fills its bands. Here its cell has 54 O, 48 Zn, 32 H, Sn, 8 C and 2 N in all, on 1.08 nm², which makes 0.92 of the added species per nm². The slab is undoped, so the field of the crystal's spontaneous polarisation isn't screened by carriers.", "definition": "A binding energy is the energy that takes one electron out of that atom's core shell, with the other electrons relaxed and the nuclei held, as in the main line of an X-ray photoelectron spectrum (XPS). It counts from the clean face's vacuum level, with the substrate's own lines held where they are on the clean face, as spectra are aligned in practice. A measured spectrum counts from the sample's Fermi level, and so lies several eV lower, so it's the distances between the lines here, the substrate's included, that compare with one. A shift is this line less the other, so that a positive one is a higher binding energy. Its initial-state part is the change in the depth of the shell's Kohn–Sham level without a hole, and its final-state part is the rest, which is negative where the hole is better screened. Satellites, multiplets and vibrations are left out.", "method": "Plane-wave PAW DFT in VASP 6.6.1, in r²SCAN, HSE06 and PBEsol, all on that one structure, with a cutoff of 450 eV, real-space projectors, Gaussian smearing of 0.05 eV, the Γ point, and the Coulomb kernel cut off across the vacuum. The PAW files are O, Zn, H, Sn_d, C and N_GW. Each energy is the difference of two self-consistent total energies, with and without the hole (ΔSCF). The hole is spherical and has no spin, and the rest of the core is frozen. The runs have no spin. The electron leaves the slab. Our own classical correction turns the thin slab, with a hole in every cell, into a thick solid with one hole. It treats the hole as a charge in a layered dielectric (after Komsa and Pasquarello, Phys. Rev. Lett. 110, 095505, 2013), whose permittivity is the slab's own answer to a field in r²SCAN. With a hole the bands' fillings are held, with few or no empty bands, so VASP's warnings of too few bands and of their order are expected. The energy is minimised until a step gains under 3 meV, or for at most 16 steps (twice, if those still gain over 30), in PBEsol from the ground state's orbitals, and then in each other functional from the last one's. That aims at the state which grows out of the ground state, though where the hole pulls an empty level down, electrons can drift into it. Charges are Bader's, from critic2, and count the hole's own. They're only a rough guide to a shift, since a hole makes its atom's basin swell, and the border between two atoms of one element moves easily. So a species' gain of Bader electrons overstates what the hole draws from the slab, most of all where its atom is bonded to the surface. A bond here is a distance within about 0.4 Å of the sum of two covalent radii.", "scale": "The calculation gives only differences, so each functional is made to match one measured line of each element, which no shift depends on: Sn 3d5/2 at 484.9 eV from the Fermi level in white tin (as given by the X-Ray Data Booklet), with HSE06 made to match r²SCAN on SnMe4 gas instead; N 1s at 405.52 eV in NH3 gas (as given by Jana and Herbert, 2023); C 1s at 290.84 eV in CH4 gas (as given by Wang and Chong, 2025); O 1s at 539.9 eV in H2O gas (as given by Ozaki et al., 2016); Zn 2p3/2 at 1021.8 eV from the Fermi level in zinc (as given by the X-Ray Data Booklet), with HSE06 made to match r²SCAN on ZnMe2 gas instead. ", "known_errors": "Our lab check was on OH, water and small molecules on oxides, half of them on TiO₂. r²SCAN missed 14 measured shifts between two lines of one element in one sample by 0.30 eV on average, or 11% of their mean size (HSE06 by 0.31 eV and PBEsol by 0.29 eV), and by 1.1 at most, and had the right sign in 14 of the 14 of 0.2 eV or more. It missed 4 distances between lines of unlike elements by 0.34 eV on average, or 0.16% (HSE06 by 0.26 eV and PBEsol by 0.53 eV), and by 0.5 at most. That met our own marks. It had no case like this one, with such a species on this sort of substrate, so these values' errors may be larger. The scale of Sn and Zn is set in a metallic crystal, and carries over to other materials less well. On such scales r²SCAN's binding energies of gases were off from measurements by -0.1 to +0.1 eV for Sn, -1.2 to -0.3 eV for Ti, -1.1 to -0.3 eV for Cr, +0.3 to +0.4 eV for Fe and +0.2 to +0.9 eV for Co (at most 0.3%), and no other element was tested. A distance between such a line and another element's has that error too, and shifts between like compounds should be surer. On the molecules by which we chose the PAW files, r²SCAN's shifts differed on average from those of all-electron PySCF, whose whole core relaxes, by 0.03 eV for Sn (1%; 5 molecules; 0.17 eV in the final-state part alone), 0.04 eV for N (1%; 8 molecules; 0.02 eV in the final-state part alone), 0.05 eV for C (1%; 10 molecules; 0.03 eV in the final-state part alone), 0.03 eV for O (2%; 8 molecules; 0.05 eV in the final-state part alone) and 0.14 eV for Zn (6%; 3 molecules; 0.29 eV in the final-state part alone). In tests on a few insulators and semiconductors, a line moved by 0.03 eV on average and 0.16 at most with the holes twice as far apart, at the same coverage (21 holes, in PBEsol); by 0.03 eV on average and 0.10 at most with a thicker slab (9 holes, in PBEsol); by 0.01 eV on average and 0.08 at most with a finer k-mesh (15 holes, in PBEsol); by 0.03 eV on average and 0.13 at most with a cutoff of 600 eV and exact projectors (9 holes, in r²SCAN). Between our thin slabs of one compound, the distance of the substrate's own lines from each other varies by up to about 0.4 eV (0.7 in SrTiO₃). No shift of a surface species from a free molecule was checked against measurements, and such a one also has the error of the face's vacuum level. The lines are for this coverage, and include the field of the species in the other cells. In three PBEsol tests outside metals, a quarter of the coverage moved a line by 0.14 to 0.37 eV, or 14 to 27% of the species' change to the vacuum level. A line also depends on its structure: bonds 0.02 Å shorter moved one molecule's Hf 4f by 0.22 eV.", "not_calculated": "The lines of 1 further sort of atom in or beside the species.", "substrate": {"about": "Its own lines are of a hole on one atom near the clean slab's middle, which is only 5 Å under its outermost atoms, moved by their initial-state shifts to the mean of that element's atoms there.", "doubt": "This polar slab has a field of its own, which tilted the inner levels by about 0.14 eV a bilayer in a PBEsol test of one ending. That lowers the top's lines against the substrate's own by roughly 0.2 eV, which isn't taken out, and can be most of a shift.", "binding_energy_eV": {"Zn 2p3/2": {"r²SCAN": 1024.07, "HSE06": 1024.06, "PBEsol": 1024.09}, "O 1s": {"r²SCAN": 533.28, "HSE06": 533.11, "PBEsol": 533.52}}, "standard_deviation_of_those_atoms'_levels_in_r²SCAN_eV": {"Zn": 0.13, "O": 0.07}, "electronic_permittivity_in_the_slab's_middle_in_r²SCAN": 4.6, "change_of_the_vacuum_level_from_the_clean_face's_in_r²SCAN_eV": 0.88}, "lines": [{"line": "Sn 3d5/2", "atom": "Sn1", "which_is": "Sn in C8H21N2Sn, bonded to 2 N and C, and to 2 O of the surface", "atoms_like_it_with_itself": 1, "bond_lengths_ang": {"N": [2.2, 2.2], "C": [2.21], "surface O": [1.98, 2.19]}, "height_over_the_clean_face's_outermost_heavy_atom_ang": 1.4, "binding_energy_eV": {"r²SCAN": 489.22, "HSE06": 489.27, "PBEsol": 489.08}, "shifts": [{"from": "free Sn(tBu)(NMe2)3's Sn bonded to 3 N and C", "eV": {"r²SCAN": -2.02, "HSE06": -2.04, "PBEsol": -2.02}, "initial-state_part_in_r²SCAN_eV": -0.99, "final-state_part_in_r²SCAN_eV": -1.03}], "in_r²SCAN": {"bader_charge_without_and_with_the_hole_e": [2.04, 2.2], "species'_gain_of_bader_electrons_with_the_hole": 0.34, "correction_for_the_hole's_images_already_included_eV": 3.37}}, {"line": "N 1s", "atom": "N2", "which_is": "N in C8H21N2Sn, bonded to 2 C and Sn, and to Zn of the surface", "atoms_like_it_with_itself": 2, "bond_lengths_ang": {"C": [1.46, 1.46], "Sn": [2.2], "surface Zn": [2.08]}, "height_over_the_clean_face's_outermost_heavy_atom_ang": 0.8, "binding_energy_eV": {"r²SCAN": 401.48, "HSE06": 401.49, "PBEsol": 401.67}, "shifts": [{"from": "free Sn(tBu)(NMe2)3's N bonded to 2 C and Sn", "eV": {"r²SCAN": -1.71, "HSE06": -1.74, "PBEsol": -1.7}, "initial-state_part_in_r²SCAN_eV": -0.37, "final-state_part_in_r²SCAN_eV": -1.34}], "in_r²SCAN": {"bader_charge_without_and_with_the_hole_e": [-1.24, -1.19], "species'_gain_of_bader_electrons_with_the_hole": 0.28, "correction_for_the_hole's_images_already_included_eV": 3.3}}, {"line": "C 1s", "atom": "C3", "which_is": "C in C8H21N2Sn, bonded to 3 H and N", "atoms_like_it_with_itself": 4, "bond_lengths_ang": {"H": [1.09, 1.1, 1.1], "N": [1.46]}, "height_over_the_clean_face's_outermost_heavy_atom_ang": 1.2, "binding_energy_eV": {"r²SCAN": 288.54, "HSE06": 288.54, "PBEsol": 288.52}, "shifts": [{"from": "free Sn(tBu)(NMe2)3's C bonded to 3 H and N", "eV": {"r²SCAN": -2.32, "HSE06": -2.34, "PBEsol": -2.34}, "initial-state_part_in_r²SCAN_eV": -0.98, "final-state_part_in_r²SCAN_eV": -1.34}], "in_r²SCAN": {"bader_charge_without_and_with_the_hole_e": [0.32, -0.79], "species'_gain_of_bader_electrons_with_the_hole": 0.17, "range_of_the_like_atoms'_initial-state_shifts_from_this_one_eV": [-0.25, 0.18], "correction_for_the_hole's_images_already_included_eV": 3.31}}, {"line": "C 1s", "atom": "C4", "which_is": "C in C8H21N2Sn, bonded to 3 C and Sn", "atoms_like_it_with_itself": 1, "bond_lengths_ang": {"C": [1.53, 1.53, 1.53], "Sn": [2.21]}, "height_over_the_clean_face's_outermost_heavy_atom_ang": 3.6, "binding_energy_eV": {"r²SCAN": 287.89, "HSE06": 287.97, "PBEsol": 288.09}, "shifts": [{"from": "free Sn(tBu)(NMe2)3's C bonded to 3 C and Sn", "eV": {"r²SCAN": -2.13, "HSE06": -2.15, "PBEsol": -2.11}, "initial-state_part_in_r²SCAN_eV": -1.14, "final-state_part_in_r²SCAN_eV": -0.99}], "in_r²SCAN": {"bader_charge_without_and_with_the_hole_e": [-0.25, -1.11], "species'_gain_of_bader_electrons_with_the_hole": 0.24, "correction_for_the_hole's_images_already_included_eV": 3.61}}, {"line": "C 1s", "atom": "C5", "which_is": "C in C8H21N2Sn, bonded to 3 H and C", "atoms_like_it_with_itself": 3, "bond_lengths_ang": {"H": [1.09, 1.09, 1.1], "C": [1.53]}, "height_over_the_clean_face's_outermost_heavy_atom_ang": 4.2, "binding_energy_eV": {"r²SCAN": 288.36, "HSE06": 288.36, "PBEsol": 288.4}, "shifts": [{"from": "free Sn(tBu)(NMe2)3's C bonded to 3 H and C", "eV": {"r²SCAN": -1.96, "HSE06": -2.0, "PBEsol": -1.94}, "initial-state_part_in_r²SCAN_eV": -1.08, "final-state_part_in_r²SCAN_eV": -0.88}], "in_r²SCAN": {"bader_charge_without_and_with_the_hole_e": [-0.01, -1.12], "species'_gain_of_bader_electrons_with_the_hole": 0.19, "correction_for_the_hole's_images_already_included_eV": 3.75}}, {"line": "O 1s", "atom": "O6", "which_is": "surface O bonded to H and Zn, and to Sn of the species", "atoms_like_it_with_itself": 1, "bond_lengths_ang": {"H": [0.97], "Zn": [2.06], "species Sn": [2.19]}, "hydrogen_bonds": ["donated to O, 2.17 Å from the H"], "height_over_the_clean_face's_outermost_heavy_atom_ang": 0.6, "binding_energy_eV": {"r²SCAN": 534.38, "HSE06": 534.29, "PBEsol": 534.42}, "shifts": [{"from": "the substrate's own line", "eV": {"r²SCAN": 1.11, "HSE06": 1.17, "PBEsol": 0.9}, "initial-state_part_in_r²SCAN_eV": 0.27, "final-state_part_in_r²SCAN_eV": 0.84}], "in_r²SCAN": {"bader_charge_without_and_with_the_hole_e": [-1.3, null], "correction_for_the_hole's_images_already_included_eV": 3.26}}, {"line": "Zn 2p3/2", "atom": "Zn7", "which_is": "surface Zn bonded to 3 O, and to N of the species", "atoms_like_it_with_itself": 2, "bond_lengths_ang": {"O": [1.97, 1.98, 1.99], "species N": [2.07]}, "height_over_the_clean_face's_outermost_heavy_atom_ang": -1.2, "binding_energy_eV": {"r²SCAN": 1024.16, "HSE06": 1024.16, "PBEsol": 1024.13}, "shifts": [{"from": "the substrate's own line", "eV": {"r²SCAN": 0.09, "HSE06": 0.1, "PBEsol": 0.04}, "initial-state_part_in_r²SCAN_eV": 0.14, "final-state_part_in_r²SCAN_eV": -0.05}], "in_r²SCAN": {"bader_charge_without_and_with_the_hole_e": [1.24, 1.81], "range_of_the_like_atoms'_initial-state_shifts_from_this_one_eV": [0.0, 0.13], "correction_for_the_hole's_images_already_included_eV": 3.12}}, {"line": "O 1s", "atom": "O8", "which_is": "surface O bonded to Zn, and to Sn of the species", "atoms_like_it_with_itself": 1, "bond_lengths_ang": {"Zn": [1.92], "species Sn": [1.98]}, "height_over_the_clean_face's_outermost_heavy_atom_ang": 0.7, "binding_energy_eV": {"r²SCAN": 532.04, "HSE06": 531.91, "PBEsol": 532.29}, "shifts": [{"from": "the substrate's own line", "eV": {"r²SCAN": -1.23, "HSE06": -1.21, "PBEsol": -1.24}, "initial-state_part_in_r²SCAN_eV": -1.2, "final-state_part_in_r²SCAN_eV": -0.03}], "in_r²SCAN": {"bader_charge_without_and_with_the_hole_e": [-1.25, -0.77], "correction_for_the_hole's_images_already_included_eV": 3.26}}, {"line": "O 1s", "atom": "O9", "which_is": "surface O bonded to H and 2 Zn", "atoms_like_it_with_itself": 2, "bond_lengths_ang": {"H": [0.97], "Zn": [2.03, 2.04]}, "height_over_the_clean_face's_outermost_heavy_atom_ang": 0.1, "binding_energy_eV": {"r²SCAN": 534.01, "HSE06": 533.9, "PBEsol": 534.15}, "shifts": [{"from": "the substrate's own line", "eV": {"r²SCAN": 0.74, "HSE06": 0.79, "PBEsol": 0.62}, "initial-state_part_in_r²SCAN_eV": -0.19, "final-state_part_in_r²SCAN_eV": 0.93}], "in_r²SCAN": {"bader_charge_without_and_with_the_hole_e": [-1.27, -0.81], "correction_for_the_hole's_images_already_included_eV": 3.15}}], "agreement_of_the_functionals": {"shifts_whose_sign_they_agree_on": 8, "shifts_whose_sign_they_disagree_on": 0, "other_shifts_within_0.1_eV_of_zero_in_one_or_more": 1, "their_mean_span": "0.08 eV, or 5% of the shifts' mean size"}, "clean_face's_top_atoms'_binding_energies_in_r²SCAN_eV": ["O bonded to H and 3 Zn, 0.0 Å deep: 534.63", "Zn bonded to 5 O, 1.1 Å deep: 1024.53", "Zn bonded to 4 O, 1.4 Å deep: 1024.38", "O bonded to 4 Zn, 1.7 Å deep: 533.29", "O bonded to 4 Zn, 2.1 Å deep: 533.06"], "structure": {"about": "In Å, with z along the outward normal. The atoms with lines are numbered, and the rest of the species and the slab's nearest atoms follow.", "cell_ang": [[11.174, 0.0, 0.0], [-5.587, 9.677, 0.0], [0.0, 0.0, 27.0]], "atoms": ["Sn1 0.00 0.00 0.00", "N2 2.01 -0.67 -0.60", "C3 3.15 0.15 -0.21", "C4 0.10 0.25 2.20", "C5 1.05 -0.80 2.78", "O6 0.84 1.84 -0.83", "Zn7 -1.45 1.16 -2.63", "O8 -0.68 -1.70 -0.75", "O9 5.69 1.79 -1.31", "C 0.63 1.65 2.49", "C -1.27 0.05 2.82", "H 1.62 1.82 2.05", "H -0.04 2.43 2.12", "H 0.72 1.79 3.58", "H -1.70 -0.93 2.59", "H -1.19 0.13 3.91", "H -1.99 0.82 2.50", "H 1.07 -0.69 3.87", "H 2.08 -0.67 2.43", "H 0.73 -1.82 2.55", "C 2.27 -2.05 -0.20", "H 3.35 0.08 0.87", "H 2.98 1.19 -0.45", "H 4.07 -0.19 -0.71", "H 1.39 -2.67 -0.39", "H 2.52 -2.12 0.87", "H 3.13 -2.47 -0.74", "C -3.00 0.12 -0.28", "N -1.87 1.00 -0.60", "C -2.16 2.33 -0.05", "H -2.80 -0.89 -0.64", "H -3.93 0.54 -0.69", "H -3.16 0.06 0.80", "H -2.29 2.31 1.04", "H -1.38 3.05 -0.30", "H -3.11 2.71 -0.46", "H 5.41 2.55 -0.77", "H 0.44 2.64 -0.47", "Zn -1.27 -1.95 -2.56", "O -0.48 2.72 -3.35", "O -0.31 -0.32 -3.29", "O -3.32 1.04 -3.29", "Zn 4.36 1.35 -2.78", "Zn 6.87 2.68 -2.72", "Zn 1.37 2.68 -2.63", "Zn 1.56 -0.51 -2.63", "H -0.23 -4.09 -0.70", "O 0.09 4.64 -1.24", "Zn -4.28 -0.62 -2.75", "H 5.82 -1.81 -0.53", "Zn 4.30 -2.04 -2.83", "H -0.18 5.22 -0.52", "Zn 1.27 -3.83 -2.70", "O 2.38 -2.23 -3.22", "O 5.10 3.00 -3.57", "O 0.08 -4.80 -1.28", "O 5.88 -2.01 -1.47", "Zn -1.27 4.41 -2.73", "O 2.47 1.16 -3.25", "O -3.16 -2.17 -3.21"]}, "run_times": ["the ground state of a slab in VASP, in PBEsol and then r²SCAN and then HSE06, with its answer to a field (145 atoms): 2,159 s on 16 vCPUs (AMD EPYC).", "a core hole of a slab in VASP, in PBEsol and then r²SCAN and then HSE06, 9 runs (145 atoms): 1,641 to 1,870 s each on 16 vCPUs (AMD EPYC, Intel Xeon)."]}